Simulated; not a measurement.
{"formula": "Pt3Ga7", "space_group": "Im-3m", "property": "orbital make-up of the electronic states", "method": {"name": "r²SCAN, with Löwdin's projections of the states", "program": "our DFT code", "known_error": "In our tests on 61 crystals, our DFT code and VASP agreed within 0.05 eV on a centre and 1 point on a share nine times in ten, but another choice of orbitals often changes a share by 10 to 60% of itself, and typically moves a centre by 0.1 eV, or by 0.3 for an early metal's d and 0.7 for a metal's p."}, "notes": ["Our DFT code projects the states on free atoms' orbitals, made orthogonal by Löwdin's method, and our own script averages over energy, so counts and shares are approximate.", "A shell's centre is the mean energy of the middle 80% of its filled states, over all its element's atoms, and its marks are the means around their 10% and 90% points. Its count includes its share of the bonds, so a formally empty shell has one too.", "Energies are from the Fermi level, and states are counted down to −12 eV, or −17 for Ga 4s and Ga 4p. A shell may have gaps between its marks, so its centre is a mean and needn't be a level. Weight in a distant band can pull a mark far out, and the centre too.", "Densities of states are of both spins, and are converged to about 5%, except beside narrow peaks and in dips. Those at the Fermi level are averaged over about 0.1 eV, so beside a steep edge they take in its tail.", "The rest of the states lies in shells that aren't named, such as most elements' outer s, or in no orbital, as between the atoms. Most metals' empty p shells aren't projected on, so their neighbours' counts and shares take in part of that weight.", "These states are calculated without spin–orbit coupling, which would split Pt 5d."], "structure": {"cell": {"a": 8.797}, "sites": [["Pt", "12e", 0.3412, 0, 0], ["Ga", "12d", 0.25, 0, 0.5], ["Ga", "16f", 0.1642, 0.1642, 0.1642]], "relaxed_in": "r²SCAN", "starting_structure": "a calculated one from the Materials Project"}, "values": {"filled_shells": {"Pt 5d": {"electrons_per_atom": 8.9, "centre_eV": -4.15, "lower_mark_eV": -6.3, "upper_mark_eV": -2.1}, "Ga 4s": {"electrons_per_atom": 1.2, "centre_eV": -6.21, "lower_mark_eV": -9.7, "upper_mark_eV": -1.3}, "Ga 4p": {"electrons_per_atom": 1.9, "centre_eV": -3.97, "lower_mark_eV": -8.7, "upper_mark_eV": -0.7}}, "states_at_the_fermi_level_per_eV_per_atom": 0.23, "mean_states_per_eV_per_atom_in_ranges_from_the_fermi_level": {"−1.5 to 0 eV": 0.39, "−0.3 to 0 eV": 0.26, "0 to 0.3 eV": 0.2, "0 to 1.5 eV": 0.22}, "shares_at_the_fermi_level_percent": {"Ga 4p": 63, "Ga 4s": 17, "Pt 5d": 15, "the rest": 5}, "states_at_the_fermi_level_per_eV_per_atom_of_its_element": {"Pt 5d": 0.11, "Ga 4s": 0.058, "Ga 4p": 0.21}}, "ground_state": {"method": "r²SCAN", "program": "our DFT code", "energy_above_hull_meV_per_atom": 9, "magnetic_order": "none"}, "notes_on_the_results": {"notes": ["Within 1.5 eV of the Fermi level the density of states, per eV and atom and averaged over about 0.1 eV, is highest (0.55) at −1.45 eV. Within 1.5 eV of the Fermi level it is lowest (0.16) at +0.45 eV."]}, "run_times": {"this_property": ["Our DFT code, r²SCAN single point with density of states (20 atoms, 6×6×6 k-mesh, 11×11×11 k-mesh for the density of states): 16 s on 16 vCPUs (AMD EPYC)."]}}